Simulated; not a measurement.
{"formula": "La4AgAu3", "space_group": "Pmm2", "property": "electric field gradients and quadrupole couplings", "method": {"name": "r²SCAN", "program": "dft", "known_error": "These runs use's own PAW data, which differ from the ground state's."}, "notes": ["The gradients are for atoms at rest. Vzz is the tensor's principal value of largest size. A coupling is the size of eQVzz/h, for the isotope's tabulated quadrupole moment Q (Stone, IAEA, INDC(NDS)-0833, 2021). A site's number counts its element's sites in the structure's order.", "Spin–orbit coupling is left out, which can move the gradients at and beside Au. In our tests it moved some heavy elements' by next to nothing, and Bi's in Bi₂Se₃ by over half."], "caution": "Some of these results are doubtful; see the notes after them.", "structure": {"cell": {"a": 4, "b": 4.832, "c": 11.572}, "sites": [["La", "1a", 0, 0, 0], ["La", "1b", 0, 0.5, 0.2663], ["La", "1c", 0.5, 0, 0.493], ["La", "1d", 0.5, 0.5, 0.7676], ["Ag", "1a", 0, 0, 0.7126], ["Au", "1b", 0, 0.5, 0.5482], ["Au", "1c", 0.5, 0, 0.219], ["Au", "1d", 0.5, 0.5, 0.0451]], "relaxed_in": "r²SCAN", "starting_structure": "a calculated one from the Alexandria database"}, "values": {"sites": {"La1": {"Vzz_1e21_V_per_m2": -4.48, "asymmetry": 0.58, "isotope": "139La", "quadrupole_coupling_size_MHz": 22.3, "highest_NQR_line_MHz": 4.62}, "La2": {"Vzz_1e21_V_per_m2": -4.44, "asymmetry": 0.03, "isotope": "139La", "quadrupole_coupling_size_MHz": 22.1, "highest_NQR_line_MHz": 4.73}, "La3": {"Vzz_1e21_V_per_m2": -4.66, "asymmetry": 0.15, "isotope": "139La", "quadrupole_coupling_size_MHz": 23.2, "highest_NQR_line_MHz": 4.96}, "La4": {"Vzz_1e21_V_per_m2": 4.65, "asymmetry": 0.32, "isotope": "139La", "quadrupole_coupling_size_MHz": 23.1, "highest_NQR_line_MHz": 4.91}, "Ag": {"Vzz_1e21_V_per_m2": 7.29, "asymmetry": 0.16}, "Au1": {"Vzz_1e21_V_per_m2": 20.6, "asymmetry": 0.23, "Vzz_axis": "along a", "isotope": "197Au", "quadrupole_coupling_size_MHz": 273, "highest_NQR_line_MHz": 138}, "Au2": {"Vzz_1e21_V_per_m2": 17.0, "asymmetry": 0.36, "Vzz_axis": "along a", "isotope": "197Au", "quadrupole_coupling_size_MHz": 225, "highest_NQR_line_MHz": 115}, "Au3": {"Vzz_1e21_V_per_m2": 17.9, "asymmetry": 0.37, "Vzz_axis": "along a", "isotope": "197Au", "quadrupole_coupling_size_MHz": 237, "highest_NQR_line_MHz": 121}}}, "ground_state": {"method": "r²SCAN", "program": "dft", "energy_above_hull_meV_per_atom": 2, "magnetic_order": "none"}, "notes_on_the_results": {"notes": ["By Löwdin's projections in the DFT code, Au1's d orbitals hold 9.57 electrons, and dxy + dx²−y² − (dxz + dyz)/2 − dz² is −0.02, with z along the axis of Vzz; Au2's d orbitals hold 9.56 electrons, and dxy + dx²−y² − (dxz + dyz)/2 − dz² is −0.02, with z along the axis of Vzz; Au3's d orbitals hold 9.56 electrons, and dxy + dx²−y² − (dxz + dyz)/2 − dz² is −0.01, with z along the axis of Vzz. These counts move charge from anions to cations, so they compare only between sites with like neighbours, and to about 0.03 electron. A positive imbalance makes Vzz more positive, but uneven p orbitals, which aren't counted, often outweigh it.", "The gradient at Au1, Au2 and Au3 is less sure than the known error says. Those of linear gold(I) were 11 to 38% too small, and those of square-planar gold(III) up to 1.9 mm/s off, most of all where the measured one is near zero.", "At La1, La2, La3, La4 and Ag, a coarser mesh of k-points may change the gradient by up to a quarter, or by 0.04 × 10²¹ V/m² where it is small."]}, "run_times": {"this_property": ["r²SCAN single point with electric field gradients (8 atoms, 1,680 k-points): 39 s on 16 vCPUs (Intel Xeon).", "r²SCAN single point with electric field gradients on a coarser k-mesh as a check (8 atoms, 880 k-points): 55 s on 4 vCPUs (Intel Xeon).", "r²SCAN single point (8 atoms, 378 k-points): 71 s on 4 vCPUs (AMD EPYC).", "Together these used 19 vCPU-minutes."]}}